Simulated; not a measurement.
{"fragment": "(CH3)3CNH2", "formula": "C4H11N", "covered_by": "C6H6*, 3 in the cell, or 1.7 a nm²", "abbreviations": {"C6H6": "benzene, C6H6"}, "face": "Mo(110)", "about": "Part of a network of reactions for the thermal atomic layer deposition of Mo on itself. The slab was cut from the crystal at rev-vdW-DF2's lattice (a = 3.149 Å), and is 6.7 Å thick, with its lowest 50% of atoms held. In rev-vdW-DF2's tests of this slab with Cl, CO and an adatom, a finer k-mesh than the energies' moved an energy of adsorption by up to 0.03 eV (1.5%), a wider cell (where the site was the same) by 0.02 eV (0.8%), and more held layers by 0.02 eV (0.9%), where the percentages are of those energies' mean size. ", "method": "Plane-wave PAW DFT in our DFT code. rev-vdW-DF2 made the structures and vibrations, from starts that learned potentials proposed, and r²SCAN+rVV10, optB88-vdW and RPBE are single points on those structures. optB88-vdW is close kin to rev-vdW-DF2, so their agreement shows little. RPBE has no dispersion, so it binds large fragments too weakly, to the slab and to each other. A star marks what is adsorbed. Energies are electronic, with no zero-point energy unless they say so. PET-MAD ran with D3 dispersion. The slab is Mo100, with its lowest 50 atoms held, in a cell of 1.75 nm² by 25 Å, with a dipole correction. Its k-mesh is 2×2 shifted for structures and 3×3 for energies, which are extrapolated from a Gaussian smearing of 0.2 eV. Each energy had a search for lower electronic states. rev-vdW-DF2's also tested for a magnet, and the other methods have spin only where it found one. In a bond or a structure the slab's atoms are marked (s) and the layer's (l), and z is from the slab's highest atom under the layer alone. Atoms count as bonded within 1.22 times the sum of their covalent radii plus 0.1 Å, and hollows of different stacking aren't told apart. Wavenumbers are with the slab held still, so by the reduced mass the stretch of a bond to one of its atoms is too low, by up to about half where that atom is much the lighter. The layer is held still too, so the stretch of a heavy atom's bond to one of its light atoms can be several times too low. The layer's copies are spectators, and whatever the equation names is added to them. Every structure has that same count, which stay whole on the slab but are arranged anew, and its energy is taken against the layer alone, as its own search arranged it, which needn't be the lowest way. What is added can squeeze the spectators into the rest of a small cell, which can cost more than on a wide face at this coverage. Only a metal atom that is added, bare or in a complex, may bond to spectators, and not if one of its ligands is their like. Any other bond to one counts as another species, and so as another step. Whether such a layer would form, or last at a process's temperature, isn't tested here.", "the_layer_alone_in_rev-vdW-DF2": {"copies_by_their_bonds": {"C to 1 Mo (×3); C to 2 Mo (×2); C to 3 Mo": 3}}, "known_errors": ["Against 9 binding energies of H, O and small molecules on Ru, Rh and Ir, derived from measurements, the mean absolute error was 0.33 eV (29% of the mean size) in rev-vdW-DF2, 0.49 (43%) in r²SCAN+rVV10, 0.33 (29%) in optB88-vdW and 0.29 (25%) in RPBE. In rev-vdW-DF2, all of them were too strong. RPBE's error is mostly that of NH₃ and two alkanes, which it binds too weakly or not at all. In rev-vdW-DF2, 7 differences between them of over 0.2 eV (0.61 on average) were 25% off, and 100% had the right sign. So rev-vdW-DF2 missed our pass mark (0.2 eV and 25%, with differences under 50% off and 85% right in sign). Trends between faces are barely tested. No measured case had a halogen, a precursor or a large ligand, or was on Mo or a compound.", "That check is of clean faces. Among spectators only two values were checked, water's binding among O on Ru and CO's barrier to burning among O on Rh (with 0.44 of a layer, against the measured 0.5), and the mean absolute error was 0.18 eV (20% of the mean size) in rev-vdW-DF2, 0.33 (37%) in r²SCAN+rVV10, 0.18 (21%) in optB88-vdW and 0.27 (30%) in RPBE. These are too few for a pass.", "A lower arrangement may exist. A fragment that is no step's reactant has seldom had such a start.", "Of 161 random states and tops on covered faces, a search twice as long from another seed found one lower by over 0.1 eV for 29 (18%), by 1.12 eV at most, and only a higher one for 25. It found one for 1 of the 2 that had none.", "In 14 random cases with no spin in the narrower cells, VASP's r²SCAN+rVV10 gave the saddles' heights over their two ends within 0.008 eV of this program's on average (1.0% of their mean size), and 0.04 eV at worst."], "search": "The learned potential PET-MAD relaxed 73 starts, and then 32 changes to the lowest. Another learned potential relaxed the lowest again. DFT relaxed 4 of the proposed structures.", "reaction": "(CH3)3CNH2(g) → (CH3)3CNH2*", "its_energy_eV": {"covered": {"rev-vdW-DF2": -1.14, "r²SCAN+rVV10": -1.22, "optB88-vdW": -1.27, "RPBE": 0.01, "range": "1.28 eV, 141% of their mean size (0.13 eV without RPBE)", "signs": "too near zero to tell"}, "clean": {"rev-vdW-DF2": -1.34, "r²SCAN+rVV10": -1.49, "optB88-vdW": -1.4, "RPBE": -0.36}}, "rise_from_the_clean_face_eV": {"rev-vdW-DF2": 0.2, "r²SCAN+rVV10": 0.27, "optB88-vdW": 0.14, "RPBE": 0.37, "range": "0.23 eV, 94% of their mean size (0.13 eV without RPBE)", "signs": "agree"}, "in_rev-vdW-DF2": {"bonded": "N to 1 Mo", "bonded_on_the_clean_face": "N to 1 Mo", "bonds_to_the_slab_Å": {"N14–Mo(s)": [2.33]}, "own_bonds_Å": {"C1–C5": 1.53, "C5–C6": 1.54, "C5–C10": 1.53, "C5–N14": 1.51}, "bader_charge_e": -0.04, "bader_charges_e": {"C1": 0.01, "C5": 0.32, "C6": 0.02, "C10": 0.01, "N14": -1.02}, "work_function_eV": {"the_layer_alone": 3.73, "with_it": 3.35}, "wavenumbers_cm-1": "45 49 57 101 124 174 226 271 285 323 355 395 426 497 530 730 861 905 915 932 980 986 1055 1094 1176 1231 1291 1336 1348 1372 1408 1410 1418 1431 1449 1452 1547 2856 2887 2933 2957 2959 2996 2998 3000 3010 3242 3315", "to_the_nearest_spectators_Å": ["H3–H(l) 2.59", "H11–H(l) 2.74", "C10–H(l) 3.69"], "structure_Å": "C1 0.00 0.00 3.49; H2 0.05 -0.71 4.33; H3 0.15 -0.55 2.54; H4 0.83 0.72 3.59; C5 -1.35 0.71 3.48; C6 -1.54 1.50 4.79; H7 -2.51 2.03 4.79; H8 -0.74 2.25 4.91; H9 -1.51 0.83 5.66; C10 -2.49 -0.29 3.31; H11 -3.46 0.22 3.22; H12 -2.53 -0.97 4.18; H13 -2.33 -0.90 2.40; N14 -1.37 1.69 2.34; H15 -0.62 2.38 2.48; H16 -2.25 2.24 2.39; Mo(s) -1.20 1.46 0.02; H(l) 2.13 -2.22 2.50; H(l) -5.74 1.58 2.56; H(l) -5.06 -2.84 2.63"}, "notes": ["Some of the clean face's values are from a cell of another width."], "run_times": ["a search for a fragment's layers with the learned potential PET-MAD (172 atoms): 2,164 s on 16 vCPUs (Intel Xeon).", "anneals by molecular dynamics, and relaxations with a learned potential, and not DFT (136 atoms): 90 s on one shared H100.", "relaxations with a learned potential, and not DFT, 2 runs (136 to 152 atoms): 2 s each on one shared H100.", "rev-vdW-DF2 relaxation of a slab in our DFT code, 8 runs (136 to 152 atoms): 226 to 708 s each on 16 vCPUs (AMD EPYC).", "rev-vdW-DF2 single point on a slab in our DFT code, with a search for lower electronic states, 3 runs (136 to 152 atoms): 68 to 580 s each on 16 vCPUs (AMD EPYC).", "a search for a fragment's poses with the learned potential PET-MAD (116 atoms): 726 s on 16 vCPUs (AMD EPYC).", "a search for a fragment's poses among spectators with the learned potential PET-MAD (152 atoms): 472 s on 16 vCPUs (Intel Xeon).", "r²SCAN+rVV10 single point on a slab in our DFT code, with a search for lower electronic states, 2 runs (136 to 152 atoms): 271 to 278 s each on 16 vCPUs (AMD EPYC).", "optB88-vdW single point on a slab in our DFT code, with a search for lower electronic states, 2 runs (136 to 152 atoms): 112 to 201 s each on 16 vCPUs (AMD EPYC, Intel Xeon).", "RPBE single point on a slab in our DFT code, with a search for lower electronic states, 2 runs (136 to 152 atoms): 104 to 131 s each on 16 vCPUs (AMD EPYC).", "rev-vdW-DF2 force constants of an adsorbate by finite differences in our DFT code, 3 runs (152 atoms): 1,491 to 3,398 s each on 16 vCPUs (AMD EPYC, Intel Xeon)."]}